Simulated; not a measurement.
{"formula": "CsDyZnTe3", "space_group": "Cmcm", "property": "the band gap in the modified Becke–Johnson potential, a semilocal stand-in for a hybrid", "method": {"name": "the mBJ potential, starting from the crystal as relaxed in r²SCAN+rVV10", "program": "VASP 6.6.1", "run_in": "mBJ", "in_general": "Tran and Blaha's potential (2009) is made for gaps. It is self-consistent on the ground state's structure and magnetic order, without spin–orbit coupling. In our tests against measured gaps, it erred by 0.2 eV without bias for 29 common s–p semiconductors, where r²SCAN was 0.55 too low. mBJ averaged 0.7 too low for wide-gap insulators, 0.4 for empty d shells and 1.3 for copper(I). Open d shells can be far off. VASP gives the potential and its levels, and our own scripts find the band edges.", "caveats": ["The authors of mBJ fitted its two parameters to the measured band gaps of 23 solids, and this crystal may have been among them.", "Our PAW files hold the 4f electrons of Dy in the core, as those of a trivalent ion, so its 4f moments and levels are left out unless a method treats that shell by name."]}, "values": {"band_gap_in_mBJ_in_eV": 2.06, "excess_of_the_least_direct_gap_over_the_band_gap_in_mBJ_in_eV": 0.03}, "structure": {"cell": {"a": 4.376, "b": 16.74, "c": 11.604}, "sites": [["Cs", "4c", 0, 0.2556, 0.25], ["Dy", "4a", 0, 0, 0], ["Zn", "4c", 0, 0.5402, 0.25], ["Te", "4c", 0, 0.9419, 0.25], ["Te", "8f", 0, 0.377, 0.557]], "relaxed_in": "r²SCAN+rVV10", "starting_structure": "a measured one from the Crystallography Open Database"}, "notes_on_the_results": {"notes": ["Band gap in mBJ, by VASP, on the structure that r²SCAN+rVV10 gave: 2.06 eV, indirect, from Γ to the zone-boundary point k = (0, 1, 0). The least direct gap is 2.09 eV, at Γ. Here k is in the reciprocal axes of the conventional cell.", "The potential's strength c, which follows from the cell's mean of |∇ρ|/ρ, is 1.23. Becke and Johnson's own potential has c = 1.", "Band gap in r²SCAN+rVV10 itself, by our DFT code in the ground state: 1.69 eV, direct, at Γ."]}, "run_times": {"this_calculation": ["VASP, mBJ ground state and band-edge search (12 atoms, 24 k-points): 6.1 min on 16 vCPUs (AMD EPYC)."]}}